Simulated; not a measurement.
{"formula": "PtS2", "space_group": "P-3m1", "property": "Seebeck coefficient against doping and temperature", "of": {"carriers": "holes"}, "method": {"name": "Boltzmann equation at a constant relaxation time, on r²SCAN's bands with spin–orbit coupling and without rVV10", "program": "The DFT code and BoltzTraP2 26.3.1", "known_error": "In our tests on 18 doped crystals with gaps under 1 eV in r²SCAN, it missed 76 measured coefficients by 24 μV/K in the median, and nine in ten by under 100."}, "notes": ["BoltzTraP2 interpolated the bands from 507 k-points that symmetry leaves distinct, and misses further points near the edges by about 1 meV.", "Each mass is that of one parabolic band with as many holes and the same conductivity or Seebeck coefficient. Those are of the holes alone, and count the undoped crystal's own among them.", "The values without an axis are for grains of all orientations side by side.", "While one sign of carrier conducts, the coefficient depends on how the relaxation time changes with energy, and not on its length. The second set of values has scattering in proportion to the density of states, which in doped crystals missed measurements by more, nearly always falling short, and sometimes had the wrong sign.", "Doping only moves the Fermi level in the static crystal's bands, which is crude at 10²¹ per cm³. Phonon drag and polarons are left out, and whether the crystal can be so doped or so heated isn't calculated."], "caution": "Some of these results are doubtful; see the notes after them.", "structure": {"cell": {"a": 3.552, "c": 5.128}, "sites": [["Pt", "1a", 0, 0, 0], ["S", "2d", "1/3", "2/3", 0.2391]], "relaxed_in": "r²SCAN+rVV10", "starting_structure": "a calculated one from the Open Quantum Materials Database"}, "values": {"net_doping_per_cm3": [1e+18, 1e+19, 1e+20, 1e+21], "seebeck_coefficient_microvolt_per_K": {"300 K": [641, 443, 247, 73], "600 K": [698, 518, 320, 137], "900 K": [-53, 452, 367, 180]}, "seebeck_coefficient_with_scattering_by_density_of_states_microvolt_per_K": {"300 K": [609, 412, 224, 54], "600 K": [653, 488, 292, 106], "900 K": [-89, 407, 337, 153]}, "seebeck_coefficient_by_axis_microvolt_per_K": {"a": {"300 K": [645, 447, 252, 80], "600 K": [708, 528, 331, 148], "900 K": [-29, 468, 379, 190]}, "c": {"300 K": [634, 435, 238, 57], "600 K": [676, 496, 298, 108], "900 K": [-110, 411, 337, 148]}}, "conductivity_over_relaxation_time_1e18_per_ohm_m_s": {"300 K": [0.035, 0.35, 3.4, 31], "600 K": [0.033, 0.32, 3.2, 31], "900 K": [0.19, 0.35, 3.1, 30]}, "conductivity_over_relaxation_time_by_axis_1e18_per_ohm_m_s": {"a": {"300 K": [0.034, 0.34, 3.3, 33], "600 K": [0.034, 0.33, 3.3, 33], "900 K": [0.2, 0.38, 3.4, 34]}, "c": {"300 K": [0.037, 0.37, 3.6, 29], "600 K": [0.031, 0.3, 3.0, 25], "900 K": [0.17, 0.3, 2.5, 22]}}, "undoped_seebeck_coefficient_microvolt_per_K": {"600 K": -259, "900 K": -175}, "undoped_seebeck_coefficient_with_scattering_by_density_of_states_microvolt_per_K": {"600 K": -428, "900 K": -190}, "undoped_seebeck_coefficient_by_axis_microvolt_per_K": {"a": {"600 K": -253, "900 K": -153}, "c": {"600 K": -271, "900 K": -226}}, "undoped_conductivity_over_relaxation_time_1e18_per_ohm_m_s": {"600 K": 0.0067, "900 K": 0.2}, "undoped_conductivity_over_relaxation_time_by_axis_1e18_per_ohm_m_s": {"a": {"600 K": 0.0069, "900 K": 0.21}, "c": {"600 K": 0.0063, "900 K": 0.18}}, "undoped_carriers_of_each_sign_per_cm3": {"600 K": 7.4e+16, "900 K": 2.4e+18}, "fermi_level_below_the_valence_band_top_eV": {"300 K": [-0.13, -0.07, -0.01, 0.11], "600 K": [-0.31, -0.19, -0.07, 0.09], "900 K": [-0.43, -0.33, -0.15, 0.06]}, "conductivity_mass_in_electron_masses": {"300 K": [0.81, 0.81, 0.82, 0.9], "600 K": [0.87, 0.87, 0.88, 0.92], "900 K": [0.91, 0.91, 0.92, 0.95]}, "seebeck_mass_in_electron_masses": {"300 K": [3.1, 3.1, 3.1, 2.5], "600 K": [2.8, 2.8, 2.8, 2.7], "900 K": [2.7, 2.7, 2.7, 2.7]}, "highest_power_factor_over_relaxation_time_1e10_W_per_m_K2_s": {"300 K": 25, "600 K": 58, "900 K": 96}, "doping_at_that_power_factor_per_cm3": {"300 K": 3e+20, "600 K": 9e+20, "900 K": 1e+21}, "seebeck_coefficient_at_that_power_factor_microvolt_per_K": {"300 K": 165, "600 K": 142, "900 K": 180}, "gap_of_these_bands_eV": 0.85}, "ground_state": {"method": "r²SCAN+rVV10", "program": "dft", "energy_above_hull_meV_per_atom": 0, "magnetic_order": "none"}, "notes_on_the_results": {"notes": ["The undoped crystal's own electrons and holes change the coefficient by 10 μV/K or more up to 10¹⁸ per cm³ at 600 K and up to 10¹⁹ at 900 K, and the second set's often at heavier doping and lower temperature too. Those values, of which some even have their sign reversed, hang on the gap, and on giving electrons and holes the same relaxation time. r²SCAN usually makes a gap too narrow. HSE06 gives these bands a gap of 1.30 eV.", "The bands have a gap of 0.85 eV, against a gap of 0.80 eV without spin–orbit coupling.", "Within 0.3 eV of their top, the valence bands have maxima at a point near k = (0, 0.17, 0.18) (6 valleys). Here k is in the reciprocal axes of the conventional cell. Valleys with a barrier of under 15 meV between them count as one.", "The undoped values hang on the gap, and the coefficient above all on the assumption that electrons and holes have the same relaxation time. At 600 K they hold only for a perfect crystal, since a real one's defects can outnumber so few carriers. At 300 K the gap is too wide for the sums to give them.", "The highest power factor is sought among the dopings of 10¹⁷ to 10²¹ per cm³ that give the coefficient the carriers' own sign, and leave the Fermi level within 0.5 eV of the gap. At 900 K it is still rising at one of those limits.", "The remaining notes are on the crystal's structure and ground state.", "The crystal's relaxation began in space group C2/m with 3 atoms in the primitive cell, and ended within 0.03 Å of the higher symmetry of space group P-3m1.", "At its size, the gap in r²SCAN+rVV10 is typically 20 to 40% too narrow, by our tests, and can be under half the real one."]}, "run_times": {"this_property": ["r²SCAN single point, 2 runs (3 atoms): 4 s (240 k-points) and 8 s (864 k-points) on 4 vCPUs.", "r²SCAN single point with band energies, 3 runs (3 atoms, 450 k-points): from 4 s (bands at 47 k-points) to 7 s (bands at 232 k-points) on 4 vCPUs, summing to 15 s.", "r²SCAN+SOC single point with band energies, 2 runs (3 atoms, 384 k-points): 13 s (bands at 98 k-points) and 13 s (bands at 157 k-points) on 4 vCPUs (AMD EPYC).", "r²SCAN+SOC single point with band energies (3 atoms, 384 k-points, bands at 292 k-points): 7 s on 16 vCPUs (AMD EPYC).", "BoltzTraP2, band interpolation and Boltzmann transport (3 atoms, 4 bands, 507 irreducible k-points): 14 s on 4 vCPUs (AMD EPYC).", "BoltzTraP2, band interpolation and search for valleys (3 atoms, 4 bands, 507 irreducible k-points): 11 s on 4 vCPUs (AMD EPYC).", "Together these used 7.1 vCPU-minutes."]}}